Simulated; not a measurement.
{"formula": "Ti5B2Se", "space_group": "I4/mcm", "property": "electric field gradients and quadrupole couplings", "method": {"name": "r²SCAN", "program": "dft", "known_error": "In our tests on 74 crystals, none a known magnet or with a U, 83 quadrupole couplings lay typically 10% from the measured ones, but small ones can be far off, and in four salts with nearly degenerate d orbitals Fe's Mössbauer splittings were mostly 1.6 to 3 times too large."}, "notes": ["The gradients are for atoms at rest. Vzz is the tensor's principal value of largest size. A coupling is the size of eQVzz/h, for the isotope's tabulated quadrupole moment Q (Stone, IAEA, INDC(NDS)-0833, 2021). A site's number counts its element's sites in the structure's order.", "The gradients are those of the magnetic state, whose order, uneven filling of the orbitals or slight distortion can give a site a gradient or an asymmetry that the structure's symmetry forbids. Where it makes a site's atoms differ, the largest is given. An NQR line leaves out the hyperfine field of that order, which would split it.", "The remaining notes are on the crystal's structure and ground state.", "r²SCAN can give a metal moments that are too large, or that the real one lacks, and can choose the wrong order."], "caution": "Some of these results are doubtful; see the notes after them.", "values": {"sites": {"Ti1": {"Vzz_1e21_V_per_m2": 8.04, "asymmetry": 0.0, "isotope": "49Ti", "quadrupole_coupling_size_MHz": 48.0, "highest_NQR_line_MHz": 10.3}, "Ti2": {"Vzz_1e21_V_per_m2": -2.82, "asymmetry": 0.61, "isotope": "49Ti", "quadrupole_coupling_size_MHz": 16.8, "highest_NQR_line_MHz": 3.47}, "B": {"Vzz_1e21_V_per_m2": 0.39, "asymmetry": 0.45, "Vzz_axis": "at right angles to c (towards a neighbouring B)", "isotope": "11B", "quadrupole_coupling_size_MHz": 0.387, "highest_NQR_line_MHz": 0.2}, "Se": {"Vzz_1e21_V_per_m2": 7.36, "asymmetry": 0.0}}}, "structure": {"cell": {"a": 6.066, "c": 11.54}, "sites": [["Ti", "4c", 0, 0, 0], ["Ti", "16l", 0.1712, 0.6712, 0.1344], ["B", "8h", 0.3899, 0.8899, 0], ["Se", "4a", 0, 0, 0.25]], "relaxed_in": "r²SCAN", "starting_structure": "a calculated one from the Alexandria database"}, "ground_state": {"method": "r²SCAN", "program": "dft", "energy_above_hull_meV_per_atom": 28, "magnetic_order": "antiferromagnetic"}, "notes_on_the_results": {"notes": ["By Löwdin's projections, B's p orbital along the axis of Vzz holds 0.87 electrons, and the two across it 1.01 each on average. These counts move charge from anions to cations, so they compare only between sites with like neighbours, and to about 0.03 electron. In our tests an imbalance of under 0.2 electron followed the gradient poorly.", "At Ti1, Ti2 and Se, a coarser mesh of k-points may change the gradient by up to a quarter, or by 0.04 × 10²¹ V/m² where it is small."]}, "run_times": {"this_property": ["r²SCAN single point with electric field gradients, 2 runs (32 atoms, spin-polarised): 62 s (128 k-points) and 79 s (216 k-points) on 16 vCPUs (AMD EPYC).", "r²SCAN single point (32 atoms, 216 k-points, spin-polarised): 2.0 min on 16 vCPUs (AMD EPYC).", "Together these used 69 vCPU-minutes."]}}